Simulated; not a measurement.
{"formula": "TlBaSBr", "space_group": "R3m", "property": "orbital make-up of the electronic states", "method": {"name": "r²SCAN+rVV10, with Löwdin's projections of the states", "program": "our DFT code", "known_error": "In our tests on 61 crystals, our DFT code and VASP agreed within 0.05 eV on a centre and 1 point on a share nine times in ten, but another choice of orbitals often changes a share by 10 to 60% of itself, and typically moves a centre by 0.1 eV, or by 0.3 for an early metal's d and 0.7 for a metal's p."}, "notes": ["Our DFT code projects the states on free atoms' orbitals, made orthogonal by Löwdin's method, and our own script averages over energy, so counts and shares are approximate.", "A shell's centre is the mean energy of the middle 80% of its filled states, over all its element's atoms, and its marks are the means around their 10% and 90% points. Its count includes its share of the bonds, so a formally empty shell has one too.", "Energies are from the valence-band top, and states are counted down to −17 eV. A shell may have gaps between its marks, so its centre is a mean and needn't be a level. Weight in a distant band can pull a mark far out, and the centre too.", "The shares of the highest filled and the lowest empty state are means over any states that are degenerate with them. Those within 0.3 eV can differ, since a flatter band nearby can outweigh that state.", "The rest of the states lies in shells that aren't named, such as most elements' outer s, or in no orbital, as between the atoms. At the lowest empty state it is so large that the named shells are a poor description. Most metals' empty p shells aren't projected on, so their neighbours' counts and shares take in part of that weight.", "The empty d shell of Ba is projected on for the shares, and not for the counts.", "The d shell of Ba is wide enough to take in part of the neighbours' states, so its weight in the filled states can be too high.", "These states are calculated without spin–orbit coupling, which would split Ba 5p, Br 4p and Tl 6p.", "The remaining notes are on the crystal's structure and ground state.", "Without spin–orbit coupling, the gap in r²SCAN+rVV10 of a halide of Tl or Pb is typically about 10% too narrow.", "With spin–orbit coupling a gap in r²SCAN+rVV10 is usually too narrow, so it needn't be nearer the real one than the gap without."], "structure": {"cell": {"a": 4.519, "c": 23.769}, "sites": [["Tl", "3a", 0, 0, 0], ["Ba", "3a", 0, 0, 0.1921], ["S", "3a", 0, 0, 0.5944], ["Br", "3a", 0, 0, 0.776]], "relaxed_in": "r²SCAN+rVV10", "starting_structure": "a calculated one from the Alexandria database"}, "values": {"filled_shells": {"Tl 6s": {"electrons_per_atom": 1.9, "centre_eV": -3.83, "lower_mark_eV": -4.6, "upper_mark_eV": -0.3}, "Tl 6p": {"electrons_per_atom": 0.9, "centre_eV": null, "lower_mark_eV": null, "upper_mark_eV": -0.4}, "Ba 5p": {"electrons_per_atom": 6.0, "centre_eV": -11.97, "lower_mark_eV": -12.5, "upper_mark_eV": -11.0}, "S 3p": {"electrons_per_atom": 5.1, "centre_eV": -0.93, "lower_mark_eV": -2.9, "upper_mark_eV": -0.3}, "Br 4p": {"electrons_per_atom": 5.7, "centre_eV": -2.32, "lower_mark_eV": -2.8, "upper_mark_eV": -1.7}}, "shares_within_0.3_eV_of_the_valence_band_top_percent": {"S 3p": 55, "Tl 6s": 19, "Ba 5d": 9, "Br 4p": 8, "Tl 6p": 5, "the rest": 4}, "shares_within_0.3_eV_of_the_conduction_band_bottom_percent": {"Tl 6p": 43, "Ba 5d": 32, "S 3p": 12, "Br 4p": 1, "the rest": 11}, "shares_of_the_highest_filled_state_percent": {"S 3p": 56, "Tl 6s": 18, "Br 4p": 15, "Ba 5d": 5, "Tl 6p": 1, "the rest": 5}, "shares_of_the_lowest_empty_state_percent": {"Tl 6p": 56, "Ba 5d": 2, "the rest": 41}}, "ground_state": {"method": "r²SCAN+rVV10", "program": "our DFT code", "energy_above_hull_meV_per_atom": 63, "magnetic_order": "none"}, "notes_on_the_results": {"notes": ["Part of Tl 6p lies far down, among the s bands, which pull its lower mark down to −12.0 eV, and can pull its centre too, which comes out at −2.88 eV, so neither is given as a value.", "The highest energy at which Ba 5p holds most of the states is −11.76 eV, and the next band begins 1.05 eV above that."]}, "run_times": {"this_property": ["Our DFT code, r²SCAN+rVV10 single point with density of states, 2 runs (4 atoms, 7×7×7 k-mesh, 14×14×14 k-mesh for the density of states): 8 to 29 s each on 16 vCPUs.", "Of these, the runs added for the analysis of the shells (methods run: r²SCAN+rVV10) used 7.7 vCPU-minutes.", "Of these, the runs added for the analysis of the band edges (methods run: r²SCAN+rVV10) used 2.1 vCPU-minutes.", "A calculation may also rest on runs that weren't added for it."]}}